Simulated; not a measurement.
{"formula": "KFeNp2S4", "space_group": "Cmcm", "property": "effective masses", "method": {"name": "r²SCAN without spin–orbit coupling or phonons, as the bare bands' conductivity masses, averaged over each edge's carriers at 300 K", "program": "The DFT code and BoltzTraP2 26.3.1"}, "notes": ["A carrier's mass is the harmonic mean over directions.", "The distance to the next band is the least at one k-point, among the states within 0.1 eV of the edge.", "The moments are held in their order, which a real crystal may have lost at 300 K. Another order, even of nearly the same energy, can halve or double a heavy mass.", "Values are capped at 50 mₑ. A heavier mass is only rough, and the interpolation's noise can make it far too light.", "In reality an actinide's 5f bands are much changed by spin–orbit coupling and by correlation, which are left out, so the figures for any edge that is made of them are only a rough guide.", "The remaining notes are on the crystal's structure and ground state.", "A partly filled 5f shell has several states in r²SCAN, and a calculation can end in one that is up to 0.1 eV per atom above the lowest, with another gap and another ranking of the magnetic orders.", "The ground state's moments on neptunium are the spins alone, without the orbital moments that spin–orbit coupling brings. The real moments on neptunium, and their order, may be quite different, or they may vanish.", "r²SCAN puts the filled 5f levels of neptunium too high and the empty ones too low, so the real gap may be much wider than r²SCAN's.", "With spin–orbit coupling a gap in r²SCAN is usually too narrow, so it needn't be nearer the real one than the gap without.", "r²SCAN can choose the wrong magnetic order, or give one to a crystal that really has none.", "r²SCAN puts the magnetic metals Cr, Fe and Co too low in energy beside many of their compounds, so this crystal's energy above the hull may be too high."], "caution": "Some of these results are doubtful; see the notes after them.", "structure": {"cell": {"a": 4.009, "b": 13.907, "c": 13.704}, "sites": [["K", "4c", 0, 0.1092, 0.25], ["Fe", "4c", 0, 0.8442, 0.25], ["Np", "8f", 0, 0.3665, 0.0596], ["S", "4a", 0, 0, 0], ["S", "4c", 0, 0.4354, 0.25], ["S", "8f", 0, 0.2604, 0.6156]], "relaxed_in": "r²SCAN", "starting_structure": "a calculated one from the Alexandria database"}, "values": {"electron_mass_mₑ": 0.55, "electron_masses_by_direction_mₑ": {"along a": 0.2, "along c": 2.3, "along b": "over 50"}, "electron_density_of_states_mass_mₑ": 1.4, "effective_density_of_conduction_states_at_300_K_per_cm3": 4e+19, "distance_to_the_next_conduction_band_of_its_spin_eV": 0.0, "hole_mass_mₑ": 6.5, "hole_masses_by_direction_mₑ": {"along a": 2.3, "along c": "over 50", "along b": "over 50"}, "hole_density_of_states_mass_mₑ": 6.2, "effective_density_of_valence_states_at_300_K_per_cm3": 3.9e+20, "distance_to_the_next_valence_band_of_its_spin_eV": 0.0}, "ground_state": {"method": "r²SCAN", "program": "dft", "energy_above_hull_meV_per_atom": 59, "magnetic_order": "antiferromagnetic"}, "notes_on_the_results": {"notes": ["Spin–orbit coupling, which is left out, takes much of r²SCAN's gap, so the real masses may be far from these, and even several times lighter.", "Electrons: 0.20 mₑ along a, 2.26 along c and 240 along b, with a harmonic mean of 0.55. Their density-of-states mass, with all bands and valleys, is 1.37 mₑ. At the edge's own wavevector, the next band of its spin lies 0.15 eV higher. Among the states within 0.1 eV of the edge, that vertical distance falls to zero.", "Holes: 2.28 mₑ along a, 74 along c and 200 along b, with a harmonic mean of 6.55. Their density-of-states mass, with all bands and valleys, is 6.25 mₑ. At the edge's own wavevector, the next band of its spin lies 0.03 eV lower. Among the states within 0.1 eV of the edge, that vertical distance falls to zero.", "The gap of these bands, 0.14 eV, is well under HSE06's, 0.85, so a light band's mass is probably too light.", "The real crystal may be a metal, without these band edges.", "The magnetic cell is twice as large as the crystal's primitive cell. That folds the bands, so the next band can be the same one, brought from another wavevector."], "on_the_method": {"known_error": "We have no test on magnets or on bands as narrow as its holes', whose masses depend strongly on the functional, and whose real carriers often hop as small polarons."}}, "run_times": {"this_property": ["r²SCAN single point with band energies, 8 runs (32 atoms, 48 k-points, spin-polarised): from 3.3 min (bands at 24 k-points) to 14 min (bands at 243 k-points) on 16 vCPUs, summing to 60 min.", "BoltzTraP2, band interpolation and Boltzmann transport (32 atoms, 20 bands, 585 irreducible k-points): 20 s on 4 vCPUs (AMD EPYC).", "Together these used 16 vCPU-hours."]}}